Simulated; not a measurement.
{"material": "CuZn(110) on NiSi₂(111) (fluorite structure)", "family": "metal films on silicides and a germanide", "design": {"metal": "CuZn(110)", "substrate": "NiSi2(111)"}, "interface": "CuZn(110) on NiSi₂(111) (fluorite structure)", "metal_structure": "caesium chloride", "model": "A clean film on a clean face, at 0 K. It is strained to a common cell with at least six of its atoms to a layer, and never to a smaller one or a multiple of that, even where the two lattices match, so it usually meets the face at many different sites. The work of adhesion is the work to part them, or twice the metal's surface energy if that is less. The contact angle follows from it by the Young–Dupré equation.", "method": "r²SCAN+rVV10 with PAW at 450 eV, in the DFT code. The learned potential PET-MAD searched for the face's reconstruction and the film's placing, and DFT relaxed the lowest that it found, with the ceramic's lower half held and the film's outer layers rigid. There is no dipole correction. Each material's crystal and surface energy, and an insulator's band edges, were calculated once beforehand, and aren't among this design's timed runs.", "check_against_measurements": {"summary": "No measurement of wetting was found for these crystals, so the values are unchecked. On insulating oxides and halides, the same method's changes were 0.73 J/m² off, against 0.84 for predicting none.", "properties": {}}, "warnings": ["The film is perfectly ordered, and none of its elements is let gather at a face. Its contact angle is only formal."], "work_of_adhesion_J_per_m2": 2.3, "work_to_part_J_per_m2": 2.3, "work_to_part_before_sides_relax_J_per_m2": 2.54, "work_to_part_by_PET_MAD_J_per_m2": 2.04, "given_back_as_sides_relax_J_per_m2": {"film": 0.19, "ceramic": 0.05}, "contact_angle_degrees": 65, "metal_surface_energy_J_per_m2": 1.61, "ceramic_surface_energy_mean_of_both_faces_J_per_m2": 1.33, "first_layer_above_highest_ceramic_atom_angstrom": 1.87, "first_layer_to_nearest_ceramic_atom": {"Cu–Si": {"least_angstrom": 2.27, "mean_angstrom": 2.4, "film_atoms": 8, "film_atoms_near_the_least": 8, "near_means_within_angstrom": 0.35}, "Cu–Ni": {"least_angstrom": 2.59, "mean_angstrom": 2.99, "film_atoms": 8, "film_atoms_near_the_least": 4, "near_means_within_angstrom": 0.35}, "Zn–Si": {"least_angstrom": 2.36, "mean_angstrom": 2.52, "film_atoms": 8, "film_atoms_near_the_least": 7, "near_means_within_angstrom": 0.35}, "Zn–Ni": {"least_angstrom": 2.62, "mean_angstrom": 3.08, "film_atoms": 8, "film_atoms_near_the_least": 3, "near_means_within_angstrom": 0.35}}, "in_the_top_angstrom_of_a_cell_of_the_bare_face": "1 Si and 1 Ni", "area_angstrom2": 100.1, "film_principal_strains": [0.0519, -0.0039], "angle_as_laid_between_film_shortest_in_plane_bond_and_face_shortest_repeat_degrees": 8.9, "k_mesh": [3, 3, 1], "crystals": ["NiSi₂ is indexed in Fm-3m, with a = 5.376 Å, as DFT relaxed it. It started from the Crystallography Open Database's entry 1537763, which PET-MAD relaxed first.", "CuZn is indexed in Pm-3m, with a = 2.906 Å, as DFT relaxed it. It started from the Crystallography Open Database's entry 9008814, which PET-MAD relaxed first."], "structure_relaxed_by_PET_MAD": {"cell_angstrom": [[7.603, 6.584, 0.0], [-7.603, 6.584, 0.0], [0.0, 0.0, 26.747]], "elements": ["Si", "Si", "Si", "Si", "Si", "Si", "Si", "Si", "Ni", "Ni", "Ni", "Ni", "Ni", "Ni", "Ni", "Ni", "Si", "Si", "Si", "Si", "Si", "Si", "Si", "Si", "Si", "Si", "Si", "Si", "Si", "Si", "Si", "Si", "Ni", "Ni", "Ni", "Ni", "Ni", "Ni", "Ni", "Ni", "Si", "Si", "Si", "Si", "Si", "Si", "Si", "Si", "Si", "Si", "Si", "Si", "Si", "Si", "Si", "Si", "Ni", "Ni", "Ni", "Ni", "Ni", "Ni", "Ni", "Ni", "Si", "Si", "Si", "Si", "Si", "Si", "Si", "Si", "Zn", "Zn", "Zn", "Zn", "Zn", "Zn", "Zn", "Zn", "Cu", "Cu", "Cu", "Cu", "Cu", "Cu", "Cu", "Cu", "Zn", "Zn", "Zn", "Zn", "Zn", "Zn", "Zn", "Zn", "Cu", "Cu", "Cu", "Cu", "Cu", "Cu", "Cu", "Cu", "Zn", "Zn", "Zn", "Zn", "Zn", "Zn", "Zn", "Zn", "Cu", "Cu", "Cu", "Cu", "Cu", "Cu", "Cu", "Cu", "Zn", "Zn", "Zn", "Zn", "Zn", "Zn", "Zn", "Zn", "Cu", "Cu", "Cu", "Cu", "Cu", "Cu", "Cu", "Cu"], "positions_angstrom": [[-0.01, 8.774, 5.5], [-5.712, 5.482, 5.5], [1.891, 5.482, 5.5], [3.792, 8.774, 5.5], [-1.911, 5.482, 5.5], [-3.812, 8.774, 5.5], [5.692, 5.482, 5.5], [-0.01, 2.19, 5.5], [-1.907, 7.679, 6.205], [-0.006, 10.971, 6.205], [-0.006, 4.387, 6.205], [1.894, 7.679, 6.205], [-3.808, 4.387, 6.205], [-5.709, 7.679, 6.205], [3.795, 4.387, 6.205], [5.696, 7.679, 6.205], [-3.808, 6.582, 6.907], [-1.907, 9.874, 6.907], [-1.907, 3.289, 6.907], [-0.006, 6.582, 6.907], [1.895, 9.874, 6.907], [7.597, 6.582, 6.907], [1.895, 3.289, 6.907], [3.796, 6.582, 6.907], [-1.903, 7.68, 8.491], [-0.002, 10.973, 8.491], [-0.002, 4.388, 8.491], [1.898, 7.68, 8.491], [-3.804, 4.388, 8.491], [-5.705, 7.68, 8.491], [3.799, 4.388, 8.491], [5.7, 7.68, 8.491], [-3.802, 6.584, 9.264], [-1.901, 9.877, 9.264], [-1.901, 3.292, 9.264], [0.0, 6.584, 9.264], [1.901, 9.877, 9.264], [0.0, 0.0, 9.264], [1.901, 3.292, 9.264], [3.802, 6.584, 9.264], [-0.003, 8.778, 10.005], [-5.703, 5.489, 10.022], [1.908, 5.488, 10.02], [3.8, 8.775, 10.054], [-1.903, 5.486, 10.0], [-3.801, 8.776, 10.044], [5.705, 5.486, 10.005], [-0.011, 2.194, 10.012], [-3.805, 6.584, 11.622], [-1.899, 9.868, 11.615], [-1.938, 3.286, 11.63], [0.015, 6.576, 11.575], [1.904, 9.879, 11.646], [7.605, 6.587, 11.591], [1.901, 3.288, 11.632], [3.824, 6.592, 11.63], [-0.024, 8.755, 12.3], [-5.705, 5.51, 12.328], [1.926, 5.478, 12.319], [3.789, 8.76, 12.404], [-1.888, 5.5, 12.268], [-3.806, 8.759, 12.377], [5.738, 5.492, 12.288], [-0.048, 2.202, 12.293], [-1.892, 7.627, 13.164], [0.013, 10.96, 13.115], [-0.007, 4.436, 13.071], [1.854, 7.654, 13.096], [-3.772, 4.415, 13.132], [-5.788, 7.719, 13.1], [3.865, 4.381, 13.085], [5.717, 7.636, 13.22], [-3.283, 7.01, 15.275], [3.437, 4.724, 15.395], [0.589, 3.891, 15.334], [-0.231, 8.147, 14.947], [-1.518, 12.013, 14.903], [2.475, 8.875, 15.169], [-6.064, 6.137, 14.96], [-2.255, 3.042, 15.177], [-4.124, 4.64, 15.362], [-5.198, 8.635, 15.185], [-0.143, 1.567, 14.815], [-1.357, 5.52, 14.786], [-2.787, 9.329, 14.752], [1.483, 6.174, 14.873], [0.5, 10.519, 15.33], [4.422, 7.276, 15.238], [-2.707, 5.318, 17.198], [-3.756, 9.288, 17.152], [-6.671, 8.478, 17.161], [0.05, 6.074, 17.021], [-1.127, 10.192, 17.089], [2.782, 6.882, 17.101], [1.951, 10.952, 17.243], [5.893, 7.789, 17.143], [-4.808, 6.785, 17.148], [1.94, 4.422, 17.266], [-0.928, 3.625, 17.231], [-1.744, 7.783, 17.13], [-2.723, 12.087, 17.187], [0.866, 8.622, 17.151], [0.006, 12.568, 17.009], [3.867, 9.29, 17.181], [-3.245, 7.151, 19.192], [3.408, 4.682, 19.192], [0.557, 3.859, 19.192], [-0.394, 7.974, 19.192], [-1.344, 12.09, 19.192], [2.457, 8.798, 19.192], [-6.096, 6.328, 19.192], [-2.295, 3.036, 19.192], [-4.196, 4.682, 19.192], [-5.146, 8.798, 19.192], [-0.394, 1.39, 19.192], [-1.344, 5.505, 19.192], [-2.295, 9.621, 19.192], [1.507, 6.328, 19.192], [0.556, 10.444, 19.192], [4.358, 7.151, 19.192], [-2.77, 5.094, 21.247], [-3.72, 9.209, 21.247], [-6.571, 8.386, 21.247], [0.081, 5.917, 21.247], [-0.869, 10.032, 21.247], [2.932, 6.74, 21.247], [1.982, 10.855, 21.247], [5.784, 7.563, 21.247], [-4.671, 6.74, 21.248], [1.982, 4.271, 21.248], [-0.869, 3.448, 21.248], [-1.82, 7.563, 21.248], [-2.77, 11.678, 21.248], [1.032, 8.386, 21.248], [0.081, 12.501, 21.248], [3.883, 9.209, 21.248]]}, "structure_relaxed_by_DFT": {"cell_angstrom": [[7.603, 6.584, 0.0], [-7.603, 6.584, 0.0], [0.0, 0.0, 26.747]], "elements": ["Si", "Si", "Si", "Si", "Si", "Si", "Si", "Si", "Ni", "Ni", "Ni", "Ni", "Ni", "Ni", "Ni", "Ni", "Si", "Si", "Si", "Si", "Si", "Si", "Si", "Si", "Si", "Si", "Si", "Si", "Si", "Si", "Si", "Si", "Ni", "Ni", "Ni", "Ni", "Ni", "Ni", "Ni", "Ni", "Si", "Si", "Si", "Si", "Si", "Si", "Si", "Si", "Si", "Si", "Si", "Si", "Si", "Si", "Si", "Si", "Ni", "Ni", "Ni", "Ni", "Ni", "Ni", "Ni", "Ni", "Si", "Si", "Si", "Si", "Si", "Si", "Si", "Si", "Zn", "Zn", "Zn", "Zn", "Zn", "Zn", "Zn", "Zn", "Cu", "Cu", "Cu", "Cu", "Cu", "Cu", "Cu", "Cu", "Zn", "Zn", "Zn", "Zn", "Zn", "Zn", "Zn", "Zn", "Cu", "Cu", "Cu", "Cu", "Cu", "Cu", "Cu", "Cu", "Zn", "Zn", "Zn", "Zn", "Zn", "Zn", "Zn", "Zn", "Cu", "Cu", "Cu", "Cu", "Cu", "Cu", "Cu", "Cu", "Zn", "Zn", "Zn", "Zn", "Zn", "Zn", "Zn", "Zn", "Cu", "Cu", "Cu", "Cu", "Cu", "Cu", "Cu", "Cu"], "positions_angstrom": [[-0.01, 8.774, 5.5], [-5.712, 5.482, 5.5], [1.891, 5.482, 5.5], [3.792, 8.774, 5.5], [-1.911, 5.482, 5.5], [-3.812, 8.774, 5.5], [5.692, 5.482, 5.5], [-0.01, 2.19, 5.5], [-1.907, 7.679, 6.205], [-0.006, 10.971, 6.205], [-0.006, 4.387, 6.205], [1.894, 7.679, 6.205], [-3.808, 4.387, 6.205], [-5.709, 7.679, 6.205], [3.795, 4.387, 6.205], [5.696, 7.679, 6.205], [-3.808, 6.582, 6.907], [-1.907, 9.874, 6.907], [-1.907, 3.289, 6.907], [-0.006, 6.582, 6.907], [1.895, 9.874, 6.907], [7.597, 6.582, 6.907], [1.895, 3.289, 6.907], [3.796, 6.582, 6.907], [-1.903, 7.68, 8.491], [-0.002, 10.973, 8.491], [-0.002, 4.388, 8.491], [1.898, 7.68, 8.491], [-3.804, 4.388, 8.491], [-5.705, 7.68, 8.491], [3.799, 4.388, 8.491], [5.7, 7.68, 8.491], [-3.802, 6.584, 9.264], [-1.901, 9.877, 9.264], [-1.901, 3.292, 9.264], [0.0, 6.584, 9.264], [1.901, 9.877, 9.264], [0.0, 0.0, 9.264], [1.901, 3.292, 9.264], [3.802, 6.584, 9.264], [-0.004, 8.776, 10.027], [-5.702, 5.49, 10.044], [1.91, 5.486, 10.047], [3.8, 8.77, 10.079], [-1.9, 5.489, 10.013], [-3.803, 8.769, 10.081], [5.708, 5.489, 10.022], [-0.012, 2.193, 10.028], [-3.805, 6.59, 11.617], [-1.9, 9.863, 11.611], [-1.931, 3.284, 11.618], [0.016, 6.573, 11.569], [1.906, 9.88, 11.643], [7.603, 6.584, 11.578], [1.902, 3.289, 11.638], [3.818, 6.586, 11.624], [-0.02, 8.752, 12.303], [-5.704, 5.514, 12.334], [1.925, 5.477, 12.34], [3.797, 8.756, 12.409], [-1.891, 5.502, 12.266], [-3.802, 8.753, 12.416], [5.736, 5.491, 12.29], [-0.048, 2.194, 12.292], [-1.879, 7.629, 13.144], [0.008, 10.962, 13.071], [-0.028, 4.427, 13.03], [1.864, 7.65, 13.075], [-3.773, 4.403, 13.085], [-5.794, 7.711, 13.084], [3.872, 4.369, 13.06], [5.727, 7.638, 13.203], [-3.316, 7.01, 15.195], [3.414, 4.729, 15.343], [0.617, 3.923, 15.274], [-0.258, 8.163, 14.945], [-1.483, 12.078, 14.879], [2.454, 8.879, 15.16], [-6.078, 6.193, 14.986], [-2.28, 3.051, 15.13], [-4.16, 4.644, 15.304], [-5.154, 8.702, 15.129], [-0.155, 1.583, 14.834], [-1.346, 5.535, 14.795], [-2.674, 9.356, 14.846], [1.512, 6.273, 14.941], [0.524, 10.538, 15.275], [4.368, 7.279, 15.199], [-2.693, 5.274, 17.128], [-3.773, 9.309, 17.136], [-6.633, 8.46, 17.111], [0.021, 6.066, 16.994], [-1.14, 10.15, 16.987], [2.791, 6.882, 17.08], [1.959, 10.932, 17.199], [5.906, 7.763, 17.066], [-4.767, 6.771, 17.112], [1.927, 4.432, 17.216], [-0.899, 3.582, 17.161], [-1.797, 7.755, 17.073], [-2.727, 12.056, 17.138], [0.864, 8.599, 17.12], [0.006, 12.533, 16.994], [3.886, 9.279, 17.143], [-3.248, 7.157, 19.133], [3.405, 4.688, 19.133], [0.554, 3.865, 19.133], [-0.397, 7.98, 19.133], [-1.347, 12.095, 19.133], [2.454, 8.803, 19.133], [-6.099, 6.334, 19.133], [-2.298, 3.042, 19.133], [-4.198, 4.688, 19.133], [-5.149, 8.803, 19.133], [-0.397, 1.395, 19.133], [-1.347, 5.511, 19.133], [-2.298, 9.626, 19.133], [1.504, 6.334, 19.133], [0.554, 10.449, 19.133], [4.355, 7.157, 19.133], [-2.773, 5.099, 21.188], [-3.723, 9.214, 21.188], [-6.574, 8.391, 21.188], [0.078, 5.922, 21.188], [-0.872, 10.038, 21.188], [2.93, 6.745, 21.188], [1.979, 10.861, 21.188], [5.781, 7.568, 21.188], [-4.674, 6.745, 21.188], [1.979, 4.276, 21.188], [-0.872, 3.453, 21.188], [-1.822, 7.568, 21.188], [-2.773, 11.684, 21.188], [1.029, 8.391, 21.188], [0.078, 12.507, 21.188], [3.88, 9.214, 21.188]]}, "run_times": ["search of a film's placings with PET-MAD (136 atoms): 169 s on 16 vCPUs (AMD EPYC).", "r²SCAN+rVV10 relaxation of a slab, 5 runs (64 to 136 atoms): 37 to 586 s each on 16 vCPUs (AMD EPYC, Intel Xeon)."]}